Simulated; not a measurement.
{"formula": "Y2IrB10", "space_group": "Pbam", "property": "electric field gradients and quadrupole couplings", "method": {"name": "r²SCAN", "program": "dft", "known_error": "These runs use's own PAW data, which differ from the ground state's."}, "notes": ["The gradients are for atoms at rest. Vzz is the tensor's principal value of largest size. A coupling is the size of eQVzz/h, for the isotope's tabulated quadrupole moment Q (Stone, IAEA, INDC(NDS)-0833, 2021). A site's number counts its element's sites in the structure's order.", "Spin–orbit coupling is left out, which can move the gradients at and beside Ir. In our tests it moved some heavy elements' by next to nothing, and Bi's in Bi₂Se₃ by over half."], "caution": "Some of these results are doubtful; see the notes after them.", "structure": {"cell": {"a": 5.67, "b": 11.318, "c": 4.168}, "sites": [["Y", "4g", 0.2063, 0.3661, 0], ["Ir", "2b", 0, 0, 0.5], ["B", "4h", 0.0552, 0.1929, 0.5], ["B", "4h", 0.119, 0.5425, 0.5], ["B", "4h", 0.1371, 0.6972, 0.5], ["B", "8i", 0.2195, 0.1189, 0.1989]], "relaxed_in": "r²SCAN", "starting_structure": "a calculated one from the Alexandria database"}, "values": {"sites": {"Y": {"Vzz_1e21_V_per_m2": 3.04, "asymmetry": 0.19}, "Ir": {"Vzz_1e21_V_per_m2": -6.66, "asymmetry": 0.17, "Vzz_axis": "at 35° to its shortest bond (to B)", "isotope": "191Ir", "quadrupole_coupling_size_MHz": 131, "highest_NQR_line_MHz": 66.1}, "B1": {"Vzz_1e21_V_per_m2": -1.23, "asymmetry": 0.09, "isotope": "11B", "quadrupole_coupling_size_MHz": 1.21, "highest_NQR_line_MHz": 0.606}, "B2": {"Vzz_1e21_V_per_m2": -1.24, "asymmetry": 0.03, "isotope": "11B", "quadrupole_coupling_size_MHz": 1.22, "highest_NQR_line_MHz": 0.608}, "B3": {"Vzz_1e21_V_per_m2": -1.21, "asymmetry": 0.18, "isotope": "11B", "quadrupole_coupling_size_MHz": 1.19, "highest_NQR_line_MHz": 0.598}, "B4": {"Vzz_1e21_V_per_m2": -1.2, "asymmetry": 0.04, "isotope": "11B", "quadrupole_coupling_size_MHz": 1.17, "highest_NQR_line_MHz": 0.587}}}, "ground_state": {"method": "r²SCAN", "program": "dft", "energy_above_hull_meV_per_atom": 0, "magnetic_order": "none"}, "notes_on_the_results": {"notes": ["At Ir, a coarser mesh of k-points changes the gradient by 10%.", "By Löwdin's projections in the DFT code, Ir's d orbitals hold 7.75 electrons, and dxy + dx²−y² − (dxz + dyz)/2 − dz² is +0.43, with z along the axis of Vzz. These counts move charge from anions to cations, so they compare only between sites with like neighbours, and to about 0.03 electron. A positive imbalance makes Vzz more positive, but uneven p orbitals, which aren't counted, often outweigh it.", "The gradient at Ir is less sure than the known error says.", "At Y, B1, B2, B3 and B4, a coarser mesh of k-points may change the gradient by up to a quarter, or by 0.04 × 10²¹ V/m² where it is small."]}, "run_times": {"this_property": ["r²SCAN single point with electric field gradients (26 atoms, 378 k-points): 73 s on 4 vCPUs (Intel Xeon).", "r²SCAN single point with electric field gradients on a coarser k-mesh as a check (26 atoms, 192 k-points): 48 s on 4 vCPUs (Intel Xeon).", "r²SCAN single point (26 atoms, 324 k-points): 15 s on 16 vCPUs (AMD EPYC).", "Together these used 12 vCPU-minutes."]}}